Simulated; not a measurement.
{"material": "amorphous Zr₀.₆Ta₀.₄O₂.₂ on 4H-SiC", "family": "amorphous insulators on GaN and silicon carbide", "design": {"channel": "4H-SiC", "host": "Zr", "guest": "Ta", "share": 0.4, "nitrogen": 0}, "what": "one periodic stack of amorphous Zr₀.₆Ta₀.₄O₂.₂ and 4H-SiC(0001), with two interfaces", "formula": "Ta12Zr18C120H24O78Si120", "method": "Quenched from the melt with the learned potential PET-MAD, and partly relaxed in r²SCAN with the channel's inner planes held. The barriers use this stack's line-up, HSE06 edges for the channel, and dielectric-dependent PBE0 edges for the vibrating glass. The channel is two mirrored halves, whose backs are capped with hydrogen and face each other across a gap.", "check_against_measurements": {"summary": "Barriers for holes were compared with 18 photoemission values from three groups, mostly of simple oxides on GaN. A change of insulator within one group's values was 0.63 eV off, against 1.03 eV for predicting no change, but among the metal oxides alone it was hardly better than predicting no change. Barriers for electrons failed the same check (1.6 eV off, no better than no change), and oxynitrides, the interface's own dipole and the other properties are unchecked.", "properties": {"barrier for holes": {"bar": "missed, with an error in a change of 0.63 eV, where 0.5 was allowed and predicting no change gives 1.03", "least_change_taken_as_resolved": "0.65 eV"}}, "failed": {"barrier for electrons": "an error in a change of 1.63 eV, against a bar of 0.50 and 1.60 for predicting no change"}}, "known_limit": "Against 12 measured cases on GaN and SiC, ten of this method's conduction edges were within about 0.8 eV, as often high as low. MgO's was about 3 eV too low, and that of an oxide of Al and Ti 1.5 eV too high. So a change in the barrier for electrons between insulators was no better than predicting none.", "caveats": ["By our own rule, a cell is partly crystallised if its cations' strongest Bragg peak is over half a perfect crystal's. Glassy ones have 0.15 to 0.4 of it, and some lie between.", "The hybrid's gaps of these glasses can miss those of real films by about 2 eV either way. Silica's is 9.9 eV against a measured 8.9 (Afanas'ev and Stesmans, 2000), and MgO's barriers on GaN are 2.3 eV for holes and 0.1 for electrons, against a measured 1.2 and 2.8 (Supardan and colleagues, 2019)."], "quench_ps": 13.8, "partly_crystallised": false, "strongest_bragg_peak_of_the_cations": 0.432, "barriers_ev": {"electrons": 0.267, "holes": 2.083}, "r2scan_gap_at_one_k_point_ev": 2.546, "largest_force_left_ev_angstrom": 0.082, "structure_from_learned_potential": {"lattice_angstrom": [[9.228, 5.328, 0.0], [-9.228, 5.328, 0.0], [0.0, 0.0, 46.267]], "sites_fractional": [["Si", 0.9977, 0.4985, 0.5919], ["Si", 0.1669, 0.8412, 0.5908], ["Si", 0.0017, 0.0058, 0.5923], ["Si", 0.1742, 0.3451, 0.5916], ["Si", 0.3321, 0.6753, 0.5923], ["Si", 0.3359, 0.1742, 0.5918], ["Si", 0.5026, 0.5075, 0.5924], ["Si", 0.6683, 0.8393, 0.5933], ["Si", 0.5005, 0.005, 0.5918], ["Si", 0.6657, 0.3364, 0.5917], ["Si", 0.8396, 0.6679, 0.5948], ["Si", 0.8333, 0.1689, 0.5913], ["C", 0.1636, 0.6699, 0.5788], ["C", 0.3355, 0.0065, 0.5781], ["C", 0.1692, 0.1736, 0.5789], ["C", 0.3378, 0.5105, 0.5784], ["C", 0.501, 0.8382, 0.5789], ["C", 0.5011, 0.3394, 0.5784], ["C", 0.6724, 0.6724, 0.5806], ["C", 0.8344, 0.0032, 0.5787], ["C", 0.667, 0.1699, 0.5785], ["C", 0.8331, 0.5011, 0.5788], ["C", 0.9993, 0.8374, 0.5789], ["C", 0.002, 0.3349, 0.5784], ["Si", 0.1659, 0.667, 0.5379], ["Si", 0.3338, 0.0012, 0.5376], ["Si", 0.167, 0.1678, 0.538], ["Si", 0.3342, 0.5021, 0.5378], ["Si", 0.5002, 0.8339, 0.538], ["Si", 0.5001, 0.3344, 0.5378], ["Si", 0.6682, 0.6678, 0.5388], ["Si", 0.8334, 0.0002, 0.5379], ["Si", 0.6666, 0.167, 0.5377], ["Si", 0.8331, 0.5003, 0.5381], ["Si", 0.9992, 0.8335, 0.5381], ["Si", 0.0003, 0.3333, 0.5377], ["C", 0.1667, 0.5, 0.5244], ["C", 0.3333, 0.8333, 0.5244], ["C", 0.1667, 1.0, 0.5244], ["C", 0.3333, 0.3333, 0.5244], ["C", 0.5, 0.6667, 0.5244], ["C", 0.5, 0.1667, 0.5244], ["C", 0.6667, 0.5, 0.5244], ["C", 0.8333, 0.8333, 0.5244], ["C", 0.6667, 1.0, 0.5244], ["C", 0.8333, 0.3333, 0.5244], ["C", 0.0, 0.6667, 0.5244], ["C", 0.0, 0.1667, 0.5244], ["Si", 0.1667, 0.5, 0.4835], ["Si", 0.3333, 0.8333, 0.4835], ["Si", 0.1667, 1.0, 0.4835], ["Si", 0.3333, 0.3333, 0.4835], ["Si", 0.5, 0.6667, 0.4835], ["Si", 0.5, 0.1667, 0.4835], ["Si", 0.6667, 0.5, 0.4835], ["Si", 0.8333, 0.8333, 0.4835], ["Si", 0.6667, 1.0, 0.4835], ["Si", 0.8333, 0.3333, 0.4835], ["Si", 0.0, 0.6667, 0.4835], ["Si", 0.0, 0.1667, 0.4835], ["C", 0.1667, 0.6667, 0.4698], ["C", 0.3333, 0.0, 0.4698], ["C", 0.1667, 0.1667, 0.4698], ["C", 0.3333, 0.5, 0.4698], ["C", 0.5, 0.8333, 0.4698], ["C", 0.5, 0.3333, 0.4698], ["C", 0.6667, 0.6667, 0.4698], ["C", 0.8333, 0.0, 0.4698], ["C", 0.6667, 0.1667, 0.4698], ["C", 0.8333, 0.5, 0.4698], ["C", 0.0, 0.8333, 0.4698], ["C", 0.0, 0.3333, 0.4698], ["Si", 0.1667, 0.6667, 0.429], ["Si", 0.3333, 0.0, 0.429], ["Si", 0.1667, 0.1667, 0.429], ["Si", 0.3333, 0.5, 0.429], ["Si", 0.5, 0.8333, 0.429], ["Si", 0.5, 0.3333, 0.429], ["Si", 0.6667, 0.6667, 0.429], ["Si", 0.8333, 0.0, 0.429], ["Si", 0.6667, 0.1667, 0.429], ["Si", 0.8333, 0.5, 0.429], ["Si", 0.0, 0.8333, 0.429], ["Si", 0.0, 0.3333, 0.429], ["C", 1.0, 0.5, 0.4156], ["C", 0.1667, 0.8333, 0.4156], ["C", 0.0, 0.0, 0.4156], ["C", 0.1667, 0.3333, 0.4156], ["C", 0.3333, 0.6667, 0.4156], ["C", 0.3333, 0.1667, 0.4156], ["C", 0.5, 0.5, 0.4156], ["C", 0.6667, 0.8333, 0.4156], ["C", 0.5, 1.0, 0.4156], ["C", 0.6667, 0.3333, 0.4156], ["C", 0.8333, 0.6667, 0.4156], ["C", 0.8333, 0.1667, 0.4156], ["Si", 1.0, 0.5, 0.3746], ["Si", 0.1667, 0.8333, 0.3746], ["Si", 0.0, 0.0, 0.3746], ["Si", 0.1667, 0.3333, 0.3746], ["Si", 0.3333, 0.6667, 0.3746], ["Si", 0.3333, 0.1667, 0.3746], ["Si", 0.5, 0.5, 0.3746], ["Si", 0.6667, 0.8333, 0.3746], ["Si", 0.5, 1.0, 0.3746], ["Si", 0.6667, 0.3333, 0.3746], ["Si", 0.8333, 0.6667, 0.3746], ["Si", 0.8333, 0.1667, 0.3746], ["C", 0.1667, 0.6667, 0.361], ["C", 0.3333, 0.0, 0.361], ["C", 0.1667, 0.1667, 0.361], ["C", 0.3333, 0.5, 0.361], ["C", 0.5, 0.8333, 0.361], ["C", 0.5, 0.3333, 0.361], ["C", 0.6667, 0.6667, 0.361], ["C", 0.8333, 0.0, 0.361], ["C", 0.6667, 0.1667, 0.361], ["C", 0.8333, 0.5, 0.361], ["C", 0.0, 0.8333, 0.361], ["C", 0.0, 0.3333, 0.361], ["H", 0.1667, 0.6667, 0.3379], ["H", 0.3333, 0.0, 0.3379], ["H", 0.1667, 0.1667, 0.3379], ["H", 0.3333, 0.5, 0.3379], ["H", 0.5, 0.8333, 0.3379], ["H", 0.5, 0.3333, 0.3379], ["H", 0.6667, 0.6667, 0.3379], ["H", 0.8333, 0.0, 0.3379], ["H", 0.6667, 0.1667, 0.3379], ["H", 0.8333, 0.5, 0.3379], ["H", 0.0, 0.8333, 0.3379], ["H", 0.0, 0.3333, 0.3379], ["Si", 0.0009, 0.4993, 0.9992], ["Si", 0.164, 0.8308, 0.9994], ["Si", 0.9997, 0.9999, 0.0011], ["Si", 0.1673, 0.33, 0.9998], ["Si", 0.3336, 0.6647, 0.0007], ["Si", 0.3363, 0.1649, 0.9986], ["Si", 0.4964, 0.4953, 0.0006], ["Si", 0.6629, 0.8319, 0.9997], ["Si", 0.4971, 0.9949, 0.9994], ["Si", 0.6693, 0.3367, 0.0004], ["Si", 0.8355, 0.6708, 0.9991], ["Si", 0.8302, 0.1642, 0.9996], ["C", 0.1665, 0.6656, 0.0133], ["C", 0.3323, 0.9978, 0.0128], ["C", 0.1696, 0.1659, 0.0132], ["C", 0.3313, 0.4969, 0.014], ["C", 0.4991, 0.8321, 0.0143], ["C", 0.4995, 0.3313, 0.0137], ["C", 0.6646, 0.6653, 0.0127], ["C", 0.8305, 0.9982, 0.0135], ["C", 0.6643, 0.1654, 0.013], ["C", 0.836, 0.5029, 0.0132], ["C", 0.0006, 0.8336, 0.0141], ["C", 0.9993, 0.3308, 0.0125], ["Si", 0.1665, 0.6666, 0.0541], ["Si", 0.3331, 0.9997, 0.0539], ["Si", 0.1678, 0.1667, 0.0542], ["Si", 0.3328, 0.4993, 0.0546], ["Si", 0.5, 0.8334, 0.0546], ["Si", 0.4996, 0.3327, 0.0544], ["Si", 0.6664, 0.6666, 0.054], ["Si", 0.8324, 0.9995, 0.0543], ["Si", 0.666, 0.1662, 0.0541], ["Si", 0.8341, 0.501, 0.0541], ["Si", 0.0002, 0.8331, 0.0544], ["Si", 0.9999, 0.3328, 0.0539], ["C", 0.1667, 0.5, 0.0679], ["C", 0.3333, 0.8333, 0.0679], ["C", 0.1667, 1.0, 0.0679], ["C", 0.3333, 0.3333, 0.0679], ["C", 0.5, 0.6667, 0.0679], ["C", 0.5, 0.1667, 0.0679], ["C", 0.6667, 0.5, 0.0679], ["C", 0.8333, 0.8333, 0.0679], ["C", 0.6667, 1.0, 0.0679], ["C", 0.8333, 0.3333, 0.0679], ["C", 0.0, 0.6667, 0.0679], ["C", 0.0, 0.1667, 0.0679], ["Si", 0.1667, 0.5, 0.1088], ["Si", 0.3333, 0.8333, 0.1088], ["Si", 0.1667, 1.0, 0.1088], ["Si", 0.3333, 0.3333, 0.1088], ["Si", 0.5, 0.6667, 0.1088], ["Si", 0.5, 0.1667, 0.1088], ["Si", 0.6667, 0.5, 0.1088], ["Si", 0.8333, 0.8333, 0.1088], ["Si", 0.6667, 1.0, 0.1088], ["Si", 0.8333, 0.3333, 0.1088], ["Si", 0.0, 0.6667, 0.1088], ["Si", 0.0, 0.1667, 0.1088], ["C", 0.1667, 0.6667, 0.1225], ["C", 0.3333, 0.0, 0.1225], ["C", 0.1667, 0.1667, 0.1225], ["C", 0.3333, 0.5, 0.1225], ["C", 0.5, 0.8333, 0.1225], ["C", 0.5, 0.3333, 0.1225], ["C", 0.6667, 0.6667, 0.1225], ["C", 0.8333, 0.0, 0.1225], ["C", 0.6667, 0.1667, 0.1225], ["C", 0.8333, 0.5, 0.1225], ["C", 0.0, 0.8333, 0.1225], ["C", 0.0, 0.3333, 0.1225], ["Si", 0.1667, 0.6667, 0.1633], ["Si", 0.3333, 0.0, 0.1633], ["Si", 0.1667, 0.1667, 0.1633], ["Si", 0.3333, 0.5, 0.1633], ["Si", 0.5, 0.8333, 0.1633], ["Si", 0.5, 0.3333, 0.1633], ["Si", 0.6667, 0.6667, 0.1633], ["Si", 0.8333, 0.0, 0.1633], ["Si", 0.6667, 0.1667, 0.1633], ["Si", 0.8333, 0.5, 0.1633], ["Si", 0.0, 0.8333, 0.1633], ["Si", 0.0, 0.3333, 0.1633], ["C", 1.0, 0.5, 0.1768], ["C", 0.1667, 0.8333, 0.1768], ["C", 0.0, 0.0, 0.1768], ["C", 0.1667, 0.3333, 0.1768], ["C", 0.3333, 0.6667, 0.1768], ["C", 0.3333, 0.1667, 0.1768], ["C", 0.5, 0.5, 0.1768], ["C", 0.6667, 0.8333, 0.1768], ["C", 0.5, 1.0, 0.1768], ["C", 0.6667, 0.3333, 0.1768], ["C", 0.8333, 0.6667, 0.1768], ["C", 0.8333, 0.1667, 0.1768], ["Si", 1.0, 0.5, 0.2177], ["Si", 0.1667, 0.8333, 0.2177], ["Si", 0.0, 0.0, 0.2177], ["Si", 0.1667, 0.3333, 0.2177], ["Si", 0.3333, 0.6667, 0.2177], ["Si", 0.3333, 0.1667, 0.2177], ["Si", 0.5, 0.5, 0.2177], ["Si", 0.6667, 0.8333, 0.2177], ["Si", 0.5, 1.0, 0.2177], ["Si", 0.6667, 0.3333, 0.2177], ["Si", 0.8333, 0.6667, 0.2177], ["Si", 0.8333, 0.1667, 0.2177], ["C", 0.1667, 0.6667, 0.2313], ["C", 0.3333, 0.0, 0.2313], ["C", 0.1667, 0.1667, 0.2313], ["C", 0.3333, 0.5, 0.2313], ["C", 0.5, 0.8333, 0.2313], ["C", 0.5, 0.3333, 0.2313], ["C", 0.6667, 0.6667, 0.2313], ["C", 0.8333, 0.0, 0.2313], ["C", 0.6667, 0.1667, 0.2313], ["C", 0.8333, 0.5, 0.2313], ["C", 0.0, 0.8333, 0.2313], ["C", 0.0, 0.3333, 0.2313], ["H", 0.1667, 0.6667, 0.2544], ["H", 0.3333, 0.0, 0.2544], ["H", 0.1667, 0.1667, 0.2544], ["H", 0.3333, 0.5, 0.2544], ["H", 0.5, 0.8333, 0.2544], ["H", 0.5, 0.3333, 0.2544], ["H", 0.6667, 0.6667, 0.2544], ["H", 0.8333, 0.0, 0.2544], ["H", 0.6667, 0.1667, 0.2544], ["H", 0.8333, 0.5, 0.2544], ["H", 0.0, 0.8333, 0.2544], ["H", 0.0, 0.3333, 0.2544], ["O", 0.786, 0.5227, 0.6922], ["Zr", 0.043, 0.5929, 0.9258], ["Zr", 0.5513, 0.1605, 0.8771], ["O", 0.6725, 0.3535, 0.9654], ["O", 0.7383, 0.6163, 0.7523], ["O", 0.668, 0.8601, 0.6282], ["O", 0.6713, 0.4038, 0.7985], ["O", 0.9499, 0.4771, 0.7403], ["Zr", 0.3712, 0.8049, 0.8782], ["O", 0.5397, 0.5219, 0.8653], ["O", 0.2423, 0.6487, 0.852], ["O", 0.705, 0.0889, 0.8929], ["O", 0.331, 0.0198, 0.6697], ["O", 0.0909, 0.2505, 0.7325], ["Zr", 0.9456, 0.2719, 0.873], ["Zr", 0.9305, 0.8627, 0.9347], ["O", 0.8268, 0.2716, 0.7875], ["Zr", 0.3713, 0.4249, 0.6618], ["O", 0.9922, 0.5853, 0.8052], ["O", 0.4966, 0.01, 0.6279], ["O", 0.0117, 0.0148, 0.6275], ["Ta", 0.5144, 0.7686, 0.7092], ["O", 0.1738, 0.2454, 0.6719], ["O", 0.6268, 0.2472, 0.7395], ["Ta", 0.6321, 0.0881, 0.755], ["O", 0.0054, 0.4995, 0.9642], ["O", 0.6472, 0.8304, 0.9636], ["O", 0.174, 0.3215, 0.9641], ["O", 0.5123, 0.9282, 0.7315], ["O", 0.9947, 0.0034, 0.9663], ["Ta", 0.716, 0.7713, 0.7662], ["O", 0.9737, 0.4423, 0.897], ["Zr", 0.9501, 0.0622, 0.7164], ["O", 0.5274, 0.8124, 0.9068], ["O", 0.8167, 0.1347, 0.7398], ["O", 0.5234, 0.0591, 0.7902], ["O", 0.7865, 0.7721, 0.8731], ["Ta", 0.8219, 0.3894, 0.818], ["O", 0.1783, 0.8623, 0.6261], ["O", 0.6554, 0.9203, 0.7832], ["O", 0.8116, 0.1521, 0.9642], ["O", 0.3566, 0.9779, 0.8892], ["Zr", 0.1497, 0.0489, 0.6597], ["Ta", 0.1924, 0.3166, 0.9239], ["O", 0.3476, 0.6595, 0.9659], ["Zr", 0.0069, 0.2981, 0.6542], ["O", 0.8835, 0.114, 0.678], ["Ta", 0.7385, 0.5792, 0.8861], ["Zr", 0.6853, 0.9998, 0.659], ["O", 0.7772, 0.5288, 0.8474], ["O", 0.7007, 0.7151, 0.805], ["O", 0.5743, 0.8268, 0.8475], ["O", 0.8282, 0.1668, 0.6271], ["Zr", 0.9966, 0.3358, 0.7565], ["O", 0.4941, 0.5083, 0.6275], ["Zr", 0.9336, 0.5686, 0.6622], ["Ta", 0.1554, 0.574, 0.8146], ["O", 0.5391, 0.6957, 0.7447], ["Zr", 0.6694, 0.0213, 0.9365], ["O", 0.8821, 0.9201, 0.7506], ["Ta", 0.3012, 0.8304, 0.6537], ["Ta", 0.5129, 0.9026, 0.8121], ["O", 0.4079, 0.5859, 0.6892], ["Zr", 0.3013, 0.976, 0.9326], ["O", 0.1267, 0.9746, 0.9182], ["O", 0.2373, 0.7519, 0.9147], ["O", 0.3528, 0.1665, 0.9626], ["O", 0.4158, 0.2162, 0.8561], ["O", 0.864, 0.6547, 0.6293], ["O", 0.1608, 0.8293, 0.9639], ["O", 0.7986, 0.932, 0.9168], ["O", 0.4852, 0.4846, 0.9648], ["O", 0.3389, 0.7475, 0.8001], ["O", 0.0374, 0.9621, 0.6937], ["Zr", 0.7638, 0.4631, 0.7325], ["O", 0.3203, 0.6987, 0.6275], ["O", 0.4782, 0.3269, 0.6769], ["O", 0.0042, 0.215, 0.912], ["O", 0.3415, 0.1819, 0.6276], ["O", 0.6982, 0.8662, 0.6955], ["O", 0.1569, 0.4539, 0.7854], ["O", 0.9114, 0.6678, 0.9097], ["O", 0.7423, 0.2569, 0.8493], ["Zr", 0.6106, 0.5216, 0.8217], ["O", 0.3878, 0.4085, 0.8212], ["O", 0.0096, 0.4011, 0.8359], ["O", 0.467, 0.8584, 0.6757], ["O", 0.5248, 0.1466, 0.9229], ["O", 0.2866, 0.5134, 0.9165], ["O", 0.4919, 0.978, 0.9637], ["O", 0.6398, 0.1573, 0.6749], ["O", 0.1681, 0.3158, 0.8686], ["O", 0.1904, 0.3732, 0.6269], ["O", 0.1387, 0.7173, 0.6752], ["Ta", 0.7321, 0.9155, 0.8756], ["O", 0.98, 0.4199, 0.6798], ["O", 0.6501, 0.3238, 0.6272], ["Zr", 0.4837, 0.6507, 0.9378], ["Zr", 0.5379, 0.3458, 0.9357], ["O", 0.4733, 0.9838, 0.8455], ["O", 0.8462, 0.6944, 0.9643], ["O", 0.3464, 0.2921, 0.9084], ["O", 0.8753, 0.0629, 0.8552], ["Ta", 0.5135, 0.1978, 0.6559], ["Ta", 0.3545, 0.3487, 0.86], ["O", 0.989, 0.4755, 0.627], ["O", 0.6165, 0.5743, 0.9186], ["O", 0.6523, 0.375, 0.8962]]}, "structure_after_r2scan": {"lattice_angstrom": [[9.228, 5.328, 0.0], [-9.228, 5.328, 0.0], [0.0, 0.0, 46.267]], "sites_fractional": [["Si", 0.9971, 0.4964, 0.5919], ["Si", 0.1662, 0.8394, 0.5909], ["Si", 0.0008, 0.004, 0.5921], ["Si", 0.1733, 0.3426, 0.5916], ["Si", 0.3316, 0.6733, 0.5921], ["Si", 0.3351, 0.1722, 0.5918], ["Si", 0.5022, 0.5053, 0.5924], ["Si", 0.6676, 0.837, 0.5932], ["Si", 0.5, 0.0029, 0.5917], ["Si", 0.6651, 0.3346, 0.5917], ["Si", 0.8394, 0.666, 0.5948], ["Si", 0.8323, 0.1668, 0.5914], ["C", 0.1631, 0.6684, 0.5789], ["C", 0.335, 0.0046, 0.5783], ["C", 0.1687, 0.1718, 0.579], ["C", 0.337, 0.5084, 0.5786], ["C", 0.5005, 0.8363, 0.5789], ["C", 0.5006, 0.3376, 0.5785], ["C", 0.6719, 0.6706, 0.5807], ["C", 0.8336, 0.0016, 0.5787], ["C", 0.6666, 0.1683, 0.5786], ["C", 0.8325, 0.4994, 0.5789], ["C", 0.999, 0.8359, 0.579], ["C", 0.0013, 0.3329, 0.5786], ["Si", 0.1656, 0.6667, 0.5379], ["Si", 0.3338, 0.0009, 0.5376], ["Si", 0.167, 0.1675, 0.538], ["Si", 0.3341, 0.5018, 0.5379], ["Si", 0.5001, 0.8336, 0.538], ["Si", 0.5001, 0.3341, 0.5378], ["Si", 0.6682, 0.6675, 0.5388], ["Si", 0.8333, 0.9999, 0.5379], ["Si", 0.6665, 0.1667, 0.5378], ["Si", 0.8329, 0.5, 0.5381], ["Si", 0.9991, 0.8332, 0.5381], ["Si", 0.0001, 0.3328, 0.5378], ["C", 0.1667, 0.5, 0.5244], ["C", 0.3333, 0.8333, 0.5244], ["C", 0.1667, 1.0, 0.5244], ["C", 0.3333, 0.3333, 0.5244], ["C", 0.5, 0.6667, 0.5244], ["C", 0.5, 0.1667, 0.5244], ["C", 0.6667, 0.5, 0.5244], ["C", 0.8333, 0.8333, 0.5244], ["C", 0.6667, 1.0, 0.5244], ["C", 0.8333, 0.3333, 0.5244], ["C", 0.0, 0.6667, 0.5244], ["C", 0.0, 0.1667, 0.5244], ["Si", 0.1667, 0.5, 0.4835], ["Si", 0.3333, 0.8333, 0.4835], ["Si", 0.1667, 1.0, 0.4835], ["Si", 0.3333, 0.3333, 0.4835], ["Si", 0.5, 0.6667, 0.4835], ["Si", 0.5, 0.1667, 0.4835], ["Si", 0.6667, 0.5, 0.4835], ["Si", 0.8333, 0.8333, 0.4835], ["Si", 0.6667, 1.0, 0.4835], ["Si", 0.8333, 0.3333, 0.4835], ["Si", 0.0, 0.6667, 0.4835], ["Si", 0.0, 0.1667, 0.4835], ["C", 0.1667, 0.6667, 0.4698], ["C", 0.3333, 0.0, 0.4698], ["C", 0.1667, 0.1667, 0.4698], ["C", 0.3333, 0.5, 0.4698], ["C", 0.5, 0.8333, 0.4698], ["C", 0.5, 0.3333, 0.4698], ["C", 0.6667, 0.6667, 0.4698], ["C", 0.8333, 0.0, 0.4698], ["C", 0.6667, 0.1667, 0.4698], ["C", 0.8333, 0.5, 0.4698], ["C", 0.0, 0.8333, 0.4698], ["C", 0.0, 0.3333, 0.4698], ["Si", 0.1667, 0.6667, 0.429], ["Si", 0.3333, 0.0, 0.429], ["Si", 0.1667, 0.1667, 0.429], ["Si", 0.3333, 0.5, 0.429], ["Si", 0.5, 0.8333, 0.429], ["Si", 0.5, 0.3333, 0.429], ["Si", 0.6667, 0.6667, 0.429], ["Si", 0.8333, 0.0, 0.429], ["Si", 0.6667, 0.1667, 0.429], ["Si", 0.8333, 0.5, 0.429], ["Si", 0.0, 0.8333, 0.429], ["Si", 0.0, 0.3333, 0.429], ["C", 1.0, 0.5, 0.4156], ["C", 0.1667, 0.8333, 0.4156], ["C", 0.0, 0.0, 0.4156], ["C", 0.1667, 0.3333, 0.4156], ["C", 0.3333, 0.6667, 0.4156], ["C", 0.3333, 0.1667, 0.4156], ["C", 0.5, 0.5, 0.4156], ["C", 0.6667, 0.8333, 0.4156], ["C", 0.5, 1.0, 0.4156], ["C", 0.6667, 0.3333, 0.4156], ["C", 0.8333, 0.6667, 0.4156], ["C", 0.8333, 0.1667, 0.4156], ["Si", 1.0, 0.5, 0.3746], ["Si", 0.1667, 0.8333, 0.3746], ["Si", 0.0, 0.0, 0.3746], ["Si", 0.1667, 0.3333, 0.3746], ["Si", 0.3333, 0.6667, 0.3746], ["Si", 0.3333, 0.1667, 0.3746], ["Si", 0.5, 0.5, 0.3746], ["Si", 0.6667, 0.8333, 0.3746], ["Si", 0.5, 1.0, 0.3746], ["Si", 0.6667, 0.3333, 0.3746], ["Si", 0.8333, 0.6667, 0.3746], ["Si", 0.8333, 0.1667, 0.3746], ["C", 0.1667, 0.6667, 0.361], ["C", 0.3333, 0.0, 0.361], ["C", 0.1667, 0.1667, 0.361], ["C", 0.3333, 0.5, 0.361], ["C", 0.5, 0.8333, 0.361], ["C", 0.5, 0.3333, 0.361], ["C", 0.6667, 0.6667, 0.361], ["C", 0.8333, 0.0, 0.361], ["C", 0.6667, 0.1667, 0.361], ["C", 0.8333, 0.5, 0.361], ["C", 0.0, 0.8333, 0.361], ["C", 0.0, 0.3333, 0.361], ["H", 0.1667, 0.6667, 0.3379], ["H", 0.3333, 0.0, 0.3379], ["H", 0.1667, 0.1667, 0.3379], ["H", 0.3333, 0.5, 0.3379], ["H", 0.5, 0.8333, 0.3379], ["H", 0.5, 0.3333, 0.3379], ["H", 0.6667, 0.6667, 0.3379], ["H", 0.8333, 0.0, 0.3379], ["H", 0.6667, 0.1667, 0.3379], ["H", 0.8333, 0.5, 0.3379], ["H", 0.0, 0.8333, 0.3379], ["H", 0.0, 0.3333, 0.3379], ["Si", 0.9998, 0.497, 0.9996], ["Si", 0.1631, 0.8286, 0.9997], ["Si", 0.9984, 0.9974, 0.0012], ["Si", 0.1662, 0.3277, 0.9998], ["Si", 0.333, 0.6625, 0.001], ["Si", 0.3353, 0.1624, 0.9989], ["Si", 0.496, 0.493, 0.0011], ["Si", 0.6619, 0.8285, 0.0002], ["Si", 0.4973, 0.9929, 0.9996], ["Si", 0.6686, 0.334, 0.0007], ["Si", 0.8346, 0.6676, 0.9996], ["Si", 0.8295, 0.1619, 0.0002], ["C", 0.166, 0.6636, 0.0133], ["C", 0.332, 0.9955, 0.0128], ["C", 0.1683, 0.1636, 0.0131], ["C", 0.3304, 0.4947, 0.014], ["C", 0.4985, 0.83, 0.0144], ["C", 0.499, 0.3292, 0.0138], ["C", 0.6641, 0.6628, 0.013], ["C", 0.8299, 0.9959, 0.0137], ["C", 0.6639, 0.1636, 0.0131], ["C", 0.8351, 0.5003, 0.0134], ["C", 0.9998, 0.8317, 0.0142], ["C", 0.9989, 0.3289, 0.0126], ["Si", 0.1664, 0.6663, 0.0542], ["Si", 0.3331, 0.9992, 0.054], ["Si", 0.1675, 0.1662, 0.0542], ["Si", 0.3325, 0.4988, 0.0546], ["Si", 0.4998, 0.833, 0.0547], ["Si", 0.4994, 0.3322, 0.0545], ["Si", 0.6663, 0.6662, 0.0542], ["Si", 0.8322, 0.9989, 0.0544], ["Si", 0.6657, 0.1659, 0.0542], ["Si", 0.8339, 0.5005, 0.0542], ["Si", 0.0001, 0.8329, 0.0545], ["Si", 0.9998, 0.3325, 0.054], ["C", 0.1667, 0.5, 0.0679], ["C", 0.3333, 0.8333, 0.0679], ["C", 0.1667, 1.0, 0.0679], ["C", 0.3333, 0.3333, 0.0679], ["C", 0.5, 0.6667, 0.0679], ["C", 0.5, 0.1667, 0.0679], ["C", 0.6667, 0.5, 0.0679], ["C", 0.8333, 0.8333, 0.0679], ["C", 0.6667, 1.0, 0.0679], ["C", 0.8333, 0.3333, 0.0679], ["C", 0.0, 0.6667, 0.0679], ["C", 0.0, 0.1667, 0.0679], ["Si", 0.1667, 0.5, 0.1088], ["Si", 0.3333, 0.8333, 0.1088], ["Si", 0.1667, 1.0, 0.1088], ["Si", 0.3333, 0.3333, 0.1088], ["Si", 0.5, 0.6667, 0.1088], ["Si", 0.5, 0.1667, 0.1088], ["Si", 0.6667, 0.5, 0.1088], ["Si", 0.8333, 0.8333, 0.1088], ["Si", 0.6667, 1.0, 0.1088], ["Si", 0.8333, 0.3333, 0.1088], ["Si", 0.0, 0.6667, 0.1088], ["Si", 0.0, 0.1667, 0.1088], ["C", 0.1667, 0.6667, 0.1225], ["C", 0.3333, 0.0, 0.1225], ["C", 0.1667, 0.1667, 0.1225], ["C", 0.3333, 0.5, 0.1225], ["C", 0.5, 0.8333, 0.1225], ["C", 0.5, 0.3333, 0.1225], ["C", 0.6667, 0.6667, 0.1225], ["C", 0.8333, 0.0, 0.1225], ["C", 0.6667, 0.1667, 0.1225], ["C", 0.8333, 0.5, 0.1225], ["C", 0.0, 0.8333, 0.1225], ["C", 0.0, 0.3333, 0.1225], ["Si", 0.1667, 0.6667, 0.1633], ["Si", 0.3333, 0.0, 0.1633], ["Si", 0.1667, 0.1667, 0.1633], ["Si", 0.3333, 0.5, 0.1633], ["Si", 0.5, 0.8333, 0.1633], ["Si", 0.5, 0.3333, 0.1633], ["Si", 0.6667, 0.6667, 0.1633], ["Si", 0.8333, 0.0, 0.1633], ["Si", 0.6667, 0.1667, 0.1633], ["Si", 0.8333, 0.5, 0.1633], ["Si", 0.0, 0.8333, 0.1633], ["Si", 0.0, 0.3333, 0.1633], ["C", 1.0, 0.5, 0.1768], ["C", 0.1667, 0.8333, 0.1768], ["C", 0.0, 0.0, 0.1768], ["C", 0.1667, 0.3333, 0.1768], ["C", 0.3333, 0.6667, 0.1768], ["C", 0.3333, 0.1667, 0.1768], ["C", 0.5, 0.5, 0.1768], ["C", 0.6667, 0.8333, 0.1768], ["C", 0.5, 1.0, 0.1768], ["C", 0.6667, 0.3333, 0.1768], ["C", 0.8333, 0.6667, 0.1768], ["C", 0.8333, 0.1667, 0.1768], ["Si", 1.0, 0.5, 0.2177], ["Si", 0.1667, 0.8333, 0.2177], ["Si", 0.0, 0.0, 0.2177], ["Si", 0.1667, 0.3333, 0.2177], ["Si", 0.3333, 0.6667, 0.2177], ["Si", 0.3333, 0.1667, 0.2177], ["Si", 0.5, 0.5, 0.2177], ["Si", 0.6667, 0.8333, 0.2177], ["Si", 0.5, 1.0, 0.2177], ["Si", 0.6667, 0.3333, 0.2177], ["Si", 0.8333, 0.6667, 0.2177], ["Si", 0.8333, 0.1667, 0.2177], ["C", 0.1667, 0.6667, 0.2313], ["C", 0.3333, 0.0, 0.2313], ["C", 0.1667, 0.1667, 0.2313], ["C", 0.3333, 0.5, 0.2313], ["C", 0.5, 0.8333, 0.2313], ["C", 0.5, 0.3333, 0.2313], ["C", 0.6667, 0.6667, 0.2313], ["C", 0.8333, 0.0, 0.2313], ["C", 0.6667, 0.1667, 0.2313], ["C", 0.8333, 0.5, 0.2313], ["C", 0.0, 0.8333, 0.2313], ["C", 0.0, 0.3333, 0.2313], ["H", 0.1667, 0.6667, 0.2544], ["H", 0.3333, 0.0, 0.2544], ["H", 0.1667, 0.1667, 0.2544], ["H", 0.3333, 0.5, 0.2544], ["H", 0.5, 0.8333, 0.2544], ["H", 0.5, 0.3333, 0.2544], ["H", 0.6667, 0.6667, 0.2544], ["H", 0.8333, 0.0, 0.2544], ["H", 0.6667, 0.1667, 0.2544], ["H", 0.8333, 0.5, 0.2544], ["H", 0.0, 0.8333, 0.2544], ["H", 0.0, 0.3333, 0.2544], ["O", 0.784, 0.5077, 0.6919], ["Zr", 0.0401, 0.5789, 0.9257], ["Zr", 0.5446, 0.143, 0.8778], ["O", 0.671, 0.3477, 0.9656], ["O", 0.7284, 0.5852, 0.7534], ["O", 0.6671, 0.855, 0.6282], ["O", 0.6529, 0.3689, 0.8005], ["O", 0.9355, 0.4462, 0.7409], ["Zr", 0.3641, 0.7852, 0.8787], ["O", 0.5328, 0.4991, 0.8664], ["O", 0.23, 0.6264, 0.8534], ["O", 0.6984, 0.0736, 0.8943], ["O", 0.3309, 0.0149, 0.6698], ["O", 0.0748, 0.2202, 0.733], ["Zr", 0.9296, 0.2498, 0.875], ["Zr", 0.9336, 0.8536, 0.9356], ["O", 0.8135, 0.2457, 0.7887], ["Zr", 0.368, 0.4154, 0.6608], ["O", 0.9835, 0.5605, 0.8066], ["O", 0.4954, 0.0061, 0.6281], ["O", 0.0088, 0.013, 0.6273], ["Ta", 0.5083, 0.7557, 0.7087], ["O", 0.1722, 0.2347, 0.6716], ["O", 0.6153, 0.2229, 0.7402], ["Ta", 0.6207, 0.0655, 0.7563], ["O", 0.0029, 0.4946, 0.9644], ["O", 0.6451, 0.8231, 0.9638], ["O", 0.1723, 0.3169, 0.964], ["O", 0.4998, 0.9059, 0.7327], ["O", 0.9915, 0.9973, 0.9662], ["Ta", 0.7062, 0.7429, 0.7662], ["O", 0.9639, 0.4281, 0.8969], ["Zr", 0.9345, 0.0343, 0.7163], ["O", 0.5257, 0.7969, 0.9064], ["O", 0.8032, 0.1054, 0.7413], ["O", 0.5101, 0.0299, 0.7911], ["O", 0.7804, 0.7526, 0.8714], ["Ta", 0.8121, 0.3686, 0.819], ["O", 0.1765, 0.8601, 0.6264], ["O", 0.645, 0.8912, 0.7842], ["O", 0.8106, 0.1459, 0.9648], ["O", 0.3531, 0.9607, 0.8897], ["Zr", 0.1461, 0.0384, 0.6589], ["Ta", 0.1805, 0.3039, 0.9236], ["O", 0.3473, 0.6571, 0.9661], ["Zr", 0.0053, 0.2891, 0.6546], ["O", 0.8793, 0.105, 0.6783], ["Ta", 0.7363, 0.5637, 0.8867], ["Zr", 0.6827, 0.9931, 0.6587], ["O", 0.7679, 0.508, 0.8473], ["O", 0.6833, 0.6815, 0.805], ["O", 0.5626, 0.7996, 0.8483], ["O", 0.8267, 0.162, 0.6274], ["Zr", 0.9841, 0.3069, 0.7576], ["O", 0.4948, 0.5045, 0.6275], ["Zr", 0.9322, 0.562, 0.6616], ["Ta", 0.1449, 0.5452, 0.816], ["O", 0.5375, 0.6762, 0.7431], ["Zr", 0.6734, 0.0096, 0.9378], ["O", 0.8723, 0.8911, 0.7505], ["Ta", 0.3003, 0.8257, 0.6536], ["Ta", 0.5033, 0.8742, 0.813], ["O", 0.4013, 0.5755, 0.6883], ["Zr", 0.2993, 0.9672, 0.9329], ["O", 0.1287, 0.972, 0.9183], ["O", 0.2341, 0.7395, 0.9155], ["O", 0.352, 0.1621, 0.963], ["O", 0.4086, 0.1991, 0.8571], ["O", 0.8646, 0.653, 0.6294], ["O", 0.1574, 0.8264, 0.9642], ["O", 0.7967, 0.9138, 0.9166], ["O", 0.4855, 0.4815, 0.9653], ["O", 0.3289, 0.7186, 0.8014], ["O", 0.0295, 0.9466, 0.6924], ["Zr", 0.7539, 0.4376, 0.7316], ["O", 0.3199, 0.6956, 0.6274], ["O", 0.4775, 0.3209, 0.6771], ["O", 0.9854, 0.2013, 0.915], ["O", 0.3404, 0.1784, 0.6277], ["O", 0.6939, 0.8566, 0.6954], ["O", 0.1447, 0.4268, 0.786], ["O", 0.9108, 0.658, 0.9097], ["O", 0.7358, 0.2392, 0.8507], ["Zr", 0.5924, 0.4903, 0.8224], ["O", 0.3693, 0.3887, 0.824], ["O", 0.0011, 0.3725, 0.8367], ["O", 0.4654, 0.8526, 0.676], ["O", 0.5124, 0.1399, 0.9227], ["O", 0.2776, 0.503, 0.9173], ["O", 0.4953, 0.9761, 0.9638], ["O", 0.6389, 0.1527, 0.6751], ["O", 0.1578, 0.2948, 0.8737], ["O", 0.1889, 0.3674, 0.6271], ["O", 0.1378, 0.7111, 0.675], ["Ta", 0.7232, 0.891, 0.8763], ["O", 0.981, 0.4138, 0.6797], ["O", 0.6499, 0.3209, 0.6273], ["Zr", 0.4777, 0.6383, 0.9385], ["Zr", 0.5345, 0.3375, 0.9364], ["O", 0.4691, 0.9629, 0.8463], ["O", 0.8443, 0.6874, 0.9647], ["O", 0.3446, 0.2881, 0.9095], ["O", 0.8642, 0.0434, 0.8565], ["Ta", 0.5132, 0.1932, 0.6557], ["Ta", 0.3445, 0.3284, 0.8629], ["O", 0.9879, 0.4707, 0.627], ["O", 0.6177, 0.5656, 0.9188], ["O", 0.6523, 0.3624, 0.8969]]}, "definitions": "The barrier for holes is the channel's valence edge less the insulator's, and that for electrons is the insulator's conduction edge less the channel's. By our own rule, the glass's valence edge passes over one filled level for every 20 anions, which in oxides usually puts it 0.2 to 0.7 eV under the highest, and with nitrogen can put it further. Its conduction edge passes over up to as many empty levels that are spread over fewer than ten atoms.", "run_times": ["r²SCAN and HSE06 on the channel's crystal (8 atoms): 8 s on 16 vCPUs (Intel Xeon).", "melt, quench and vibrations of the glass with PET-MAD, 6 runs (96 atoms): 2,016 to 2,925 s each on 4 vCPUs (AMD EPYC).", "r²SCAN relaxation of the glass in the DFT code, 6 runs (96 atoms): 234 to 653 s each on 16 vCPUs (AMD EPYC, Intel Xeon).", "levels of the glass in the DFT code, once with HSE06 and twice with dielectric-dependent PBE0, 6 runs (96 atoms): 194 to 673 s each on 16 vCPUs (AMD EPYC, Intel Xeon).", "melt and quench of the insulator on the channel with PET-MAD, 10 runs (276 atoms): 805 to 3,908 s each on 16 vCPUs (AMD EPYC, Intel Xeon).", "r²SCAN relaxation of the stack in the DFT code, 10 runs (372 atoms): 192 to 626 s each on 16 vCPUs (AMD EPYC, Intel Xeon)."]}